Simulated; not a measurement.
{"series": "Capture at the (+2/+1) level of Ga_i in β-Ga₂O₃, alone and with a neighbouring defect", "what_changes": "the neighbour", "about": "These values are gathered from the members' own records, and the series may have further members that aren't given here. A pair of members is compared in the methods that have both. The methods disagree on it if two put it in opposite orders, each by more than any stated margin, and it's otherwise too close to tell if one is within that margin. Signs are counted likewise. A percentage is null where the mean size is within the margin. Agreement between methods doesn't show that they're right.", "quantities": [{"quantity": "the level above the valence band, in eV", "methods_and_checks": ["DFT, in supercells of 120 to 224 sites, with the screened hybrid HSE06, r²SCAN with 1/ε∞ of exact exchange (DD-r²SCAN), the middle-range hybrid HISS and plain r²SCAN. Each has its own band edges and its own curves, along the line between the two charges' minima. A small v is a vacancy. HSE06's levels passed their lab check, missing 55 measured ones, mostly in Si, Ge and GaN, by 0.13 eV on average (10% of the gap), while HISS's and r²SCAN's failed it. HSE06's differences within a host missed by 0.14 eV, nearly their own mean size, its only three in oxides were about 0.4 eV too shallow, and no gate oxide or silicon nitride was checked."], "members": [{"member": "Ga_i", "note": "+2 is never the stable charge.", "HSE06": 3.52, "DD-r²SCAN": 4.34, "HISS": 4.24, "r²SCAN": 2.63}, {"member": "Al_Ga–Ga_i", "note": "It lies on site 1 of Ga's 2 kinds (4 O at a mean 1.84 Å in the crystal). +2 is never the stable charge. Its own record has further notes.", "HSE06": 3.51, "DD-r²SCAN": 4.34, "HISS": 4.24, "r²SCAN": 2.63}, {"member": "S_O–Ga_i", "note": "It lies on site 1 of O's 3 kinds (3 Ga at a mean 1.91 Å in the crystal). +2 is never the stable charge.", "HSE06": 3.37, "DD-r²SCAN": 4.19, "HISS": 4.1, "r²SCAN": 2.5}, {"member": "In_Ga–Ga_i", "note": "It lies on site 2 of Ga's 2 kinds (6 O at a mean 2.00 Å in the crystal). +2 is never the stable charge. Its own record has further notes.", "HSE06": 3.41, "DD-r²SCAN": 4.2, "HISS": 4.11, "r²SCAN": 2.54}], "agreement": {"margin": 0.03, "all methods": {"on_each_member's_sign": {"agree": 4, "disagree": 0}, "on_each_pair's_order": {"agree": 4, "disagree": 0, "too_close_to_tell": 2}}, "DD-r²SCAN against HSE06": {"on_each_member's_sign": {"agree": 4, "disagree": 0}, "on_each_pair's_order": {"agree": 4, "disagree": 0, "too_close_to_tell": 2}, "mean_difference": 0.815, "mean_absolute_difference_as_percent_of_the_mean_size": 23.6, "mean_absolute_difference_in_changes_between_members_as_percent_of_their_mean_size": 21.8}, "HISS against HSE06": {"on_each_member's_sign": {"agree": 4, "disagree": 0}, "on_each_pair's_order": {"agree": 4, "disagree": 0, "too_close_to_tell": 2}, "mean_difference": 0.72, "mean_absolute_difference_as_percent_of_the_mean_size": 20.9, "mean_absolute_difference_in_changes_between_members_as_percent_of_their_mean_size": 18.2}, "r²SCAN against HSE06": {"on_each_member's_sign": {"agree": 4, "disagree": 0}, "on_each_pair's_order": {"agree": 5, "disagree": 0, "too_close_to_tell": 1}, "mean_difference": -0.878, "mean_absolute_difference_as_percent_of_the_mean_size": 25.4, "mean_absolute_difference_in_changes_between_members_as_percent_of_their_mean_size": 12.7}}}, {"quantity": "the mean of the two charges' relaxation energies, in eV", "methods_and_checks": ["DFT, in supercells of 120 to 224 sites, with the screened hybrid HSE06, r²SCAN with 1/ε∞ of exact exchange (DD-r²SCAN), the middle-range hybrid HISS and plain r²SCAN. Each has its own band edges and its own curves, along the line between the two charges' minima. A small v is a vacancy. These missed their lab check: 20 in HSE06, mostly in GaN, were too large by 0.17 eV on average (53% of their mean), as an offset and not a factor, though changes within a host were good to 28%."], "members": [{"member": "Ga_i", "note": "+2 is never the stable charge. HSE06's and r²SCAN's rest on an extended curve.", "HSE06": 1.12, "DD-r²SCAN": 1.25, "HISS": 1.38, "r²SCAN": 0.91}, {"member": "Al_Ga–Ga_i", "note": "It lies on site 1 of Ga's 2 kinds (4 O at a mean 1.84 Å in the crystal). +2 is never the stable charge. Its own record has further notes. HSE06's and r²SCAN's rest on an extended curve.", "DD-r²SCAN": 1.27, "HISS": 1.39, "r²SCAN": 0.92}, {"member": "S_O–Ga_i", "note": "It lies on site 1 of O's 3 kinds (3 Ga at a mean 1.91 Å in the crystal). +2 is never the stable charge. r²SCAN's rests on an extended curve.", "HSE06": 1.08, "DD-r²SCAN": 1.23, "HISS": 1.33, "r²SCAN": 0.92}, {"member": "In_Ga–Ga_i", "note": "It lies on site 2 of Ga's 2 kinds (6 O at a mean 2.00 Å in the crystal). +2 is never the stable charge. Its own record has further notes. HSE06's and r²SCAN's rest on an extended curve.", "DD-r²SCAN": 1.36, "HISS": 1.47, "r²SCAN": 1.08}]}, {"quantity": "the classical barrier to capturing an electron, in eV, where the level is in the gap and the curves give one under 2.5", "methods_and_checks": ["DFT, in supercells of 120 to 224 sites, with the screened hybrid HSE06, r²SCAN with 1/ε∞ of exact exchange (DD-r²SCAN), the middle-range hybrid HISS and plain r²SCAN. Each has its own band edges and its own curves, along the line between the two charges' minima. A small v is a vacancy. These missed their lab check: half of 16 in HSE06 were 0.12 to 2.3 eV where the measured activation energy is under 0.09, so a high one doesn't show that the real capture is slow."], "members": [{"member": "Ga_i", "note": "+2 is never the stable charge. HSE06's, DD-r²SCAN's and r²SCAN's rest on an extended curve.", "HSE06": 0.02, "DD-r²SCAN": 0.01, "HISS": 0.0, "r²SCAN": 0.04}, {"member": "Al_Ga–Ga_i", "note": "It lies on site 1 of Ga's 2 kinds (4 O at a mean 1.84 Å in the crystal). +2 is never the stable charge. Its own record has further notes. HSE06's, DD-r²SCAN's and r²SCAN's rest on an extended curve.", "HSE06": 0.02, "DD-r²SCAN": 0.0, "HISS": 0.01, "r²SCAN": 0.05}, {"member": "S_O–Ga_i", "note": "It lies on site 1 of O's 3 kinds (3 Ga at a mean 1.91 Å in the crystal). +2 is never the stable charge. DD-r²SCAN's and r²SCAN's rest on an extended curve.", "HSE06": 0.01, "DD-r²SCAN": 0.02, "HISS": 0.0, "r²SCAN": 0.03}, {"member": "In_Ga–Ga_i", "note": "It lies on site 2 of Ga's 2 kinds (6 O at a mean 2.00 Å in the crystal). +2 is never the stable charge. Its own record has further notes. HSE06's, DD-r²SCAN's and r²SCAN's rest on an extended curve.", "HSE06": 0.02, "DD-r²SCAN": 0.01, "HISS": 0.0, "r²SCAN": 0.06}], "agreement": {"margin": 0.03, "all methods": {"on_each_member's_sign": {"agree": 0, "disagree": 0, "too_close_to_tell": 4}, "on_each_pair's_order": {"agree": 0, "disagree": 0, "too_close_to_tell": 6}}, "DD-r²SCAN against HSE06": {"on_each_member's_sign": {"agree": 0, "disagree": 0, "too_close_to_tell": 4}, "on_each_pair's_order": {"agree": 0, "disagree": 0, "too_close_to_tell": 6}, "mean_difference": -0.0075, "mean_absolute_difference_as_percent_of_the_mean_size": null, "mean_absolute_difference_in_changes_between_members_as_percent_of_their_mean_size": null}, "HISS against HSE06": {"on_each_member's_sign": {"agree": 0, "disagree": 0, "too_close_to_tell": 4}, "on_each_pair's_order": {"agree": 0, "disagree": 0, "too_close_to_tell": 6}, "mean_difference": -0.015, "mean_absolute_difference_as_percent_of_the_mean_size": null, "mean_absolute_difference_in_changes_between_members_as_percent_of_their_mean_size": null}, "r²SCAN against HSE06": {"on_each_member's_sign": {"agree": 0, "disagree": 0, "too_close_to_tell": 4}, "on_each_pair's_order": {"agree": 0, "disagree": 0, "too_close_to_tell": 6}, "mean_difference": 0.0275, "mean_absolute_difference_as_percent_of_the_mean_size": null, "mean_absolute_difference_in_changes_between_members_as_percent_of_their_mean_size": null}}}, {"quantity": "the classical barrier to capturing a hole, in eV, where the level is in the gap and the curves give one under 2.5", "methods_and_checks": ["DFT, in supercells of 120 to 224 sites, with the screened hybrid HSE06, r²SCAN with 1/ε∞ of exact exchange (DD-r²SCAN), the middle-range hybrid HISS and plain r²SCAN. Each has its own band edges and its own curves, along the line between the two charges' minima. A small v is a vacancy. These missed their lab check: half of 16 in HSE06 were 0.12 to 2.3 eV where the measured activation energy is under 0.09, so a high one doesn't show that the real capture is slow."], "members": [{"member": "Ga_i", "note": "+2 is never the stable charge."}, {"member": "Al_Ga–Ga_i", "note": "It lies on site 1 of Ga's 2 kinds (4 O at a mean 1.84 Å in the crystal). +2 is never the stable charge. Its own record has further notes."}, {"member": "S_O–Ga_i", "note": "It lies on site 1 of O's 3 kinds (3 Ga at a mean 1.91 Å in the crystal). +2 is never the stable charge."}, {"member": "In_Ga–Ga_i", "note": "It lies on site 2 of Ga's 2 kinds (6 O at a mean 2.00 Å in the crystal). +2 is never the stable charge. Its own record has further notes."}]}]}